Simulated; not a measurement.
{"formula": "AgInTe2", "space_group": "I-42d", "property": "band gap under pressure", "method": {"name": "r²SCAN+rVV10, from cells of slightly less and more volume with the shape and atoms relaxed, at 0 K", "program": "dft", "known_error": "In our tests of r²SCAN on nine mostly stiff crystals without moments, the gap's dE/d ln V was on average 1.0 eV from the measured one and its dE/dP 7 meV per GPa, though a soft crystal's error per GPa can be many times that."}, "notes": ["The slopes leave out spin–orbit coupling, which can change them.", "The remaining notes are on the crystal's structure and ground state.", "r²SCAN+rVV10 puts Cu's and Ag's filled d levels too high, so such a compound's gap is typically 0.6 to 1.1 eV too narrow, and can close.", "With spin–orbit coupling a gap in r²SCAN+rVV10 is usually too narrow, so it needn't be nearer the real one than the gap without."], "values": {"gap_slope_with_pressure_meV_per_GPa": 52.8, "gap_slope_with_log_volume_eV": -2.36, "least_direct_gap_slope_with_log_volume_eV": -2.36, "hydrostatic_bulk_modulus_GPa": 44.7}, "measured": ["Measured: bulk modulus 34.01 GPa (powder).", "Measured: bulk modulus 29.6 GPa (chalcopyrite)."], "structure": {"cell": {"a": 6.481, "c": 12.74}, "sites": [["Ag", "4a", 0, 0, 0], ["In", "4b", 0, 0, 0.5], ["Te", "8d", 0.2459, 0.25, 0.125]], "relaxed_in": "r²SCAN+rVV10", "starting_structure": "a measured one from the Crystallography Open Database"}, "ground_state": {"method": "r²SCAN+rVV10", "program": "dft", "energy_above_hull_meV_per_atom": 0, "band_gap_eV": 0.56, "band_gap_with_spin_orbit_eV": 0.37, "magnetic_order": "none"}, "notes_on_the_results": {"notes": ["With 2% less and more volume (steps of 0.02 in ln V), and the shape and atoms relaxed, the pressure changes by +0.94 and −0.85 GPa, which is a bulk modulus of 44.7 GPa. Each 1% of volume changes a by 0.34% and c by 0.33%.", "The r²SCAN+rVV10 gap changes by +48 meV when squeezed and by −46 meV when stretched, so dE/d ln V is −2.36 eV and dE/dP is 52.8 meV per GPa.", "The gap stays direct, so the least direct gap has nearly the same slope."]}, "run_times": {"this_property": ["r²SCAN+rVV10 relaxation in a fixed cell, 5 runs (8 atoms, 147 k-points): from 12 s (1 step) to 39 s (3 steps) on 16 vCPUs (AMD EPYC), summing to 2.1 min.", "r²SCAN+rVV10 single point with band energies, 3 runs (8 atoms, bands at 31 k-points): from 21 s to 22 s (both of those: 5×5×5 k-mesh) on 4 vCPUs (AMD EPYC), summing to 64 s.", "Together these used 38 vCPU-minutes."]}}